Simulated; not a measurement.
{"formula": "NpSb3S6", "space_group": "P2_1/m", "property": "relaxed structure and formation energy", "method": {"name": "r²SCAN+rVV10", "program": "dft", "known_error": "On compounds of Pa to Cm in our tests, with or without rVV10, it missed over 50 measured formation enthalpies by 0.07 to 0.08 eV per atom and 147 volumes by 2.2% on average."}, "notes": ["A learned potential took the relaxation's first steps, and DFT finished it. No distortion of lower symmetry was looked for, except any that an order of spins or orbitals brings, so the crystal may be unstable against one.", "The values with spin–orbit coupling rest on a further run, with no atom moved and the spins started along c. All the others leave it out. With Pa to Cm we haven't tested the coupling's effect on the formation energy against measurement, and it can differ much between functionals and between programs.", "The hull is built from a list of measured and predicted phases of these elements, in the same method. Most of those were relaxed by a learned potential and then loosely by DFT, which in a few left the potential's cell as it was.", "In our tests the cohesive energies of Th to Cm missed by up to 1 eV per atom.", "A label such as Sb1 counts that element's sites, in the structure's order.", "Our list of phases has no other structure of this formula, so none was compared.", "A partly filled 5f shell has several states in r²SCAN, and a calculation can end in one that is up to 0.1 eV per atom above the lowest, with another gap and another ranking of the magnetic orders.", "The moments on neptunium are the spins alone, without the orbital moment, which opposes the spin and is usually as large or larger. The real moments on neptunium, and their order, may be quite different, or they may vanish.", "Neptunium has no stable isotope, so this crystal is radioactive.", "Its band edges weren't searched for again with spin–orbit coupling, so its gap with that may be too wide. Its two gaps alone don't show whether spin–orbit coupling has inverted the bands.", "With spin–orbit coupling a gap in r²SCAN+rVV10 is usually too narrow, unless the bands are inverted, so it needn't be nearer the real one than the gap without.", "r²SCAN+rVV10 can choose the wrong magnetic order, or give one to a crystal that really has none."], "caution": "Some of these results are doubtful; see the notes after them.", "values": {"formation_energy_eV_per_atom": -0.769, "energy_above_hull_meV_per_atom": 14, "cohesive_energy_eV_per_atom": 3.94, "band_gap_eV": 0.33, "gap_is_direct": true, "least_direct_gap_eV": 0.33, "density_g_per_cm3": 5.32, "volume_Å3_per_atom": 24.82, "magnetic_order": "antiferromagnetic", "kind_of_order_is_decided_in_this_method": false, "net_moment_μB_per_formula_unit": 0.0, "formation_energy_with_spin_orbit_eV_per_atom": -0.74, "band_gap_with_spin_orbit_eV": 0.12, "dimensions_of_bonding": 1, "is_polar": false, "nearest_neighbours_Å": {"Sb–S": 2.46, "Np–S": 2.84}, "neighbours": {"Np": "8 S at 2.84 to 3.03 Å", "Sb1 and Sb2": "6 S (3 at 2.46 to 2.54 and 3 at 3.14 to 3.23 Å) [SbS₃ trigonal pyramid]", "Sb3": "5 S (1 at 2.46, 2 at 2.67 and 2 at 2.89 Å) [1 more S at 3.35 Å]", "S1": "3 Sb (1 at 2.54 and 2 at 2.67 Å)", "S2": "2 Sb at 2.54 Å (98° apart) and 1 Np at 3.03 Å", "S3": "4 Sb (2 at 2.53, 1 at 3.18 and 1 at 3.23 Å, the nearest two 99° apart)", "S4 and S5": "3 Sb (1 at 2.46 and 2 at 3.14 to 3.17 Å) and 2 Np at 2.91 Å", "S6": "3 Np (2 at 2.84 and 1 at 2.92 Å) and 2 Sb at 2.89 Å"}, "shortest_distances_of_other_pairs_Å": {"Np–Np": 3.85, "Sb–Sb": 3.85}, "lowest_mixture_of_other_formulas": [{"formula": "Sb2S3", "space_group": "Pnma", "share_of_atoms": 0.722, "formation_energy_eV_per_atom": -0.319, "structure_is_from": "the Materials Project"}, {"formula": "Np3S5", "space_group": "Pnma", "share_of_atoms": 0.267, "formation_energy_eV_per_atom": -2.07, "structure_is_from": "the Materials Project"}, {"formula": "Sb", "share_of_atoms": 0.011}], "energy_above_that_mixture_meV_per_atom": 14}, "structure": {"cell": {"a": 11.242, "b": 3.85, "c": 11.606, "beta": 98.85}, "sites": [["Np", "2e", 0.1831, 0.25, 0.0245], ["Sb", "2e", 0.3383, 0.25, 0.4112], ["Sb", "2e", 0.5766, 0.25, 0.1645], ["Sb", "2e", 0.9775, 0.25, 0.6994], ["S", "2e", 0.1197, 0.25, 0.4442], ["S", "2e", 0.2751, 0.25, 0.7927], ["S", "2e", 0.6242, 0.25, 0.4463], ["S", "2e", 0.6209, 0.25, 0.9638], ["S", "2e", 0.7913, 0.25, 0.7858], ["S", "2e", 0.9558, 0.25, 0.1167]], "relaxed_in": "r²SCAN+rVV10", "before_relaxation": {"source": "a calculated one from the Alexandria database", "space_group": "P2_1/m", "cell": {"a": 11.34, "b": 3.858, "c": 11.88, "beta": 100.64}, "sites": [["Np", "2e", 0.1793, 0.25, 0.0261], ["Sb", "2e", 0.3422, 0.25, 0.4145], ["Sb", "2e", 0.5843, 0.25, 0.1585], ["Sb", "2e", 0.9734, 0.25, 0.7044], ["S", "2e", 0.1203, 0.25, 0.4397], ["S", "2e", 0.2652, 0.25, 0.8004], ["S", "2e", 0.6184, 0.25, 0.4425], ["S", "2e", 0.6249, 0.25, 0.9596], ["S", "2e", 0.7893, 0.25, 0.7903], ["S", "2e", 0.9575, 0.25, 0.1091]]}}, "notes_on_the_results": {"notes": ["Through its 8 S, Np shares faces with 2 Np, edges with 2 Np and 7 Sb, and corners with 6 Sb. Through its 6 S, Sb1 shares edges with 1 Np and 6 Sb, and corners with 2 Np and 3 Sb (Sb–S–Sb 82 to 130°). Through its 6 S, Sb2 shares edges with 3 Np and 4 Sb, and corners with 2 Np and 3 Sb (Sb–S–Sb 82 to 130°). Through its 5 S, Sb3 shares edges with 3 Np and 4 Sb, and corners with 2 Np.", "The strongest bonds, judged by their lengths, form chains, and the shortest contact between those is Sb–S at 3.14 Å.", "The formation energy is relative to α-Np, rhombohedral Sb and orthorhombic S₈.", "The magnetic order is undecided, since the lowest states are too close to rank with confidence.", "The gap depends on the order: in r²SCAN+rVV10 and on the same k-points, another state, with a net moment of 4.0 μB per formula unit, has a gap that is 0.12 eV narrower.", "Its gap is called direct or indirect in the zone of the magnetic cell, which is twice as large as the crystal's primitive cell and folds its bands. r²SCAN puts the filled 5f levels of neptunium too high and the empty ones too low, so the real gap may be much wider than r²SCAN's."]}, "run_times": {"relaxation_and_ground_state": ["The learned potential PET-OMat, first guess at the structure, which DFT may not use (20 atoms): 9 s on 4 vCPUs (AMD EPYC).", "r²SCAN+rVV10 single point, 18 runs (spin-polarised): from 34 s (20 atoms, 40 k-points, light settings) to 4.0 min (80 atoms, 2×2×2 k-mesh, light settings) on 16 vCPUs, summing to 21 min.", "r²SCAN+rVV10 relaxation, 4 runs (spin-polarised): from 98 s (20 atoms, 90 k-points, 2 steps) to 18 min (40 atoms, 48 k-points, 2 steps) on 16 vCPUs, summing to 40 min.", "r²SCAN+rVV10 single point with band energies, 4 runs (40 atoms, spin-polarised): from 92 s (21 k-points, bands at 13 k-points) to 10 min (48 k-points, bands at 76 k-points) on 16 vCPUs, summing to 17 min.", "r²SCAN+rVV10+SOC single point with band energies (40 atoms, 21 k-points, bands at 13 k-points): 56 min on 16 vCPUs (Intel Xeon).", "Together these used 36 vCPU-hours."]}}